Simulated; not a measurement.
{"formula": "Zn7Al", "space_group": "Fm-3m", "property": "relaxed structure and formation energy", "method": {"name": "r²SCAN", "program": "dft", "known_error": "On alloys and other crystals with few anions or none in our tests, it missed measured formation enthalpies by 0.05 eV per atom and volumes by 1.5% on average. Its competing phases and elements may have used any of our builds. Put on one zero, their energies agreed within 0.13 meV per atom in nine of ten, but about one magnetic run in fifty ended in another state."}, "notes": ["A learned potential took the relaxation's first steps, and DFT finished it. No distortion of lower symmetry was looked for, except any that an order of spins or orbitals brings, so the crystal may be unstable against one.", "The hull is built from a list of measured and predicted phases of these elements, in the same method. Most of those were relaxed by a learned potential and then loosely by DFT, which in a few left the potential's cell as it was.", "The states at the Fermi level are averaged over about 0.1 eV.", "A label such as Zn1 counts that element's sites, in the structure's order.", "The formation energy is relative to hcp Zn and fcc Al."], "caution": "Some of these results are doubtful; see the notes after them.", "structure": {"cell": {"a": 7.758}, "sites": [["Zn", "4a", 0, 0, 0], ["Zn", "24d", 0, 0.25, 0.25], ["Al", "4b", 0.5, 0.5, 0.5]], "relaxed_in": "r²SCAN", "before_relaxation": {"source": "a calculated one from the Alexandria database", "space_group": "Fm-3m", "cell": {"a": 7.893}, "sites": [["Zn", "4a", 0, 0, 0], ["Zn", "24d", 0, 0.25, 0.25], ["Al", "4b", 0.5, 0.5, 0.5]]}}, "values": {"formation_energy_eV_per_atom": 0.035, "energy_above_hull_meV_per_atom": 35, "cohesive_energy_eV_per_atom": 1.7, "band_gap_eV": 0.0, "states_at_fermi_level_per_eV_per_atom": 0.3, "unenhanced_sommerfeld_coefficient_mJ_per_K2_per_mol_of_atoms": 0.7, "density_g_per_cm3": 6.9, "volume_Å3_per_atom": 14.59, "magnetic_order": "none", "dimensions_of_bonding": 3, "is_polar": false, "nearest_neighbours_Å": {"Zn–Al": 2.74, "Zn–Zn": 2.74}, "neighbours": {"Zn1": "12 Zn at 2.74 Å [cuboctahedron]", "Zn2": "10 Zn at 2.74 Å and 2 Al at 2.74 Å [cuboctahedron]", "Al": "12 Zn at 2.74 Å [cuboctahedron]"}, "lowest_mixture_of_other_formulas": [{"formula": "Zn", "share_of_atoms": 0.875}, {"formula": "Al", "share_of_atoms": 0.125}], "energy_above_that_mixture_meV_per_atom": 35}, "notes_on_the_results": {"notes": ["In a separate calculation of its elastic constants at 0 K, a strain lowered the structure's energy, so it came out mechanically unstable. These values are for it undistorted.", "Another structure of this formula, one from Alexandria in space group I4/mmm, lies 1 meV per atom above the crystal, which counts as a tie, and has nearly the same volume.", "No lower state came from starting with parallel spins."]}, "run_times": {"relaxation_and_ground_state": ["The learned potential PET-MAD, first guess at the structure, which DFT may not use (8 atoms): 16 s on 4 vCPUs (AMD EPYC).", "r²SCAN single point, 5 runs (8 atoms): from 5 s (7×7×7 k-mesh, light settings) to 7 s (7×7×7 k-mesh, spin-polarised, light settings) on 4 vCPUs (Intel Xeon), summing to 32 s.", "r²SCAN relaxation (8 atoms, 7×7×7 k-mesh, 4 steps): 8 s on 4 vCPUs (Intel Xeon).", "r²SCAN single point with band energies (8 atoms, 7×7×7 k-mesh, bands at 72 k-points): 9 s on 4 vCPUs (Intel Xeon).", "Together these used 4.3 vCPU-minutes."]}}